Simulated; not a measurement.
{"subject": "A step of wet etching: the Si–O bond of SiF₃–OSi(OH)₃, attacked in water by two HF, with 3 further water molecules", "context": "The cluster is a free molecule that stands for one site of SiO₂, with no lattice to hold it. The etchant is met in concentrated HF. Clusters and etchants are crossed systematically, so this needn't be a workable etch, and one step's rate isn't a film's etch rate.", "cluster_smiles": "O[Si](O)(O)[O:2][Si:1](F)(F)F", "etchant_smiles": "[FH:3].F", "numbered_atoms": "1 is the centre, 2 leaves it, and 3 or an atom like it attacks. Protons on N, O, S and halogens are free to move, so the names are of the starting forms.", "total_charge": 0, "method": {"search": "A learned potential (OrbMol-v2), with a correction for the solvent that we fitted to DFT, searched at random for the complexes, intermediates and saddles, with protons passing directly or by way of the other molecules. It kept only paths on which the named etchant breaks the named bond, though a water may bind the centre too, and which leave the cluster's other bonds whole. So an attack by another of the molecules, on another bond or on a capping group may be faster. Most of that search ran on a quicker network that we taught to copy the potential, which then refined the lowest. All structures are closed shells, so no path by way of radicals, or of the solid's own electrons and holes, was searched.", "structures_and_vibrations": "B3LYP-D4 in PySCF, in a C-PCM continuum of water with SMD's radii (but at least 2 Å for metals), then converged the lowest candidates, followed each saddle downhill to both its ends by relaxations in short steps, and gave the vibrations, by differences of its forces. Its basis is def2-SVP on H to F, and def2-TZVP on heavier atoms without the main groups' f functions, with diffuse functions on N, chalcogens and halogens. Every structure, vibration and energy here is from DFT or beyond. ", "energies": "Final energies are single points by PySCF, in the def2-TZVPD basis with density fitting, in SMD's continuum of water at 25 °C, with SMD18's radii for Br and I and at least 2 Å for each metal. Elements past Kr have def2's scalar-relativistic core potentials, and there is no other relativity, no spin–orbit coupling and no counterpoise correction. The second continuum is C-PCM, with 1.2 times the van der Waals radii (1.32 Å for H, and at least 2.4 Å for metals) and no surface tensions. The values in a vacuum are on the same structures. There most ions with two or more negative charges don't bind their last electrons, which only the basis holds in. CCSD(T) is a composite estimate of its basis limit in a vacuum, with ωB97M-V's solvation energy added: Hartree–Fock in quadruple zeta, MP2's correlation extrapolated from triple and quadruple zeta (both by PySCF), and Psi4's DLPNO-CCSD(T) less its local MP2 in triple zeta, with its normal cut-offs, but for a tight one on pairs and looser ones on triples. The bases are jun-cc-pV(n+d)Z for H, B to F and Al to Cl, cc-pwCVnZ for the d block, and aug-cc-pwCVnZ less its highest diffuse shell for the heavier p block, with core potentials from Cu on. The d block's outer cores and the heavier p block's d shells are correlated, and other cores are frozen. On 14 small reactions of ours, the local approximation was 0.014 eV (0.6% of their mean size) from canonical CCSD(T) on average, and at most 0.04 eV (3%), and bound every complex a little too weakly.", "charges_and_bond_orders": "Charges, Wiberg's bond orders (both in intrinsic atomic orbitals) and frontier levels are ωB97M-V's in SMD. Atoms are numbered by their lines in that point's own structure, and angles are in degrees.", "free_energies": "A free energy adds to each method's energy the zero-point and thermal terms of a rigid rotor and harmonic oscillator, with Grimme's free-rotor entropy for soft modes, at 1 mol/L. Each state is the lowest arrangement that was found for it, with no symmetry number or entropy of conformers, so values are for one bond. Changes of conformer and of hydrogen bonds, the moves of protons away from an intermediate's centre or within the reactants' and products' complexes, and a metal's uptake of water are all taken to be fast.", "barriers_and_rates": "The barrier is the largest rise in free energy along the path, from the separate reactants, their complex, or any intermediate that is reached before that rise's top. B3LYP-D4, with estimated thermal terms, judges which minima off the path are so reached. But where such a minimum seemed deep enough to raise the barrier, and its way in lay within about 30 kJ/mol of that top, ωB97M-V at 25 °C settles it for all methods. Every method's barrier is along the path that is lowest by ωB97M-V, which needn't be its own lowest. Rates are Eyring's, with no tunnelling or recrossing. The continuum is that of pure water at 25 °C at every temperature, which is a rough stand-in for a hot or concentrated bath, and its own entropy is counted in the energy. Bringing molecules together costs a gas's entropy here, so a barrier from the separate reactants probably grows too fast with temperature, by roughly 15 kJ/mol in 100 K, and these rates give no reliable activation energy."}, "known_errors": "These calculations missed their check against measurements, in every method. On 31 measured rates of molecules in water, ωB97M-V's barriers are 13 kJ/mol (17%) off on average, which is over a hundredfold in rate. It orders 49 of 53 clearly different pairs of molecules' rates rightly, but its differences are about as far off as the measured ones are large. Against 19 etch rates of Si, Ge and their compounds, each taken as one site's barrier, it's 27 kJ/mol (30%) off, and orders only 16 of 21 clear pairs rightly, so it doesn't predict selectivities. Its 22 activation energies are 30 kJ/mol (51%) too low on average. No molecule tested an oxidation, fluoride's attack on Si, or any bond of Si or Ge but Si–O, and nothing tested HfO₂, ZrO₂, a low-k film or any III–V compound but AlN. For Si–O bonds, ωB97M-V's barriers are 13 kJ/mol (19%) too high on average for four methylsiloxanes with H₃O⁺ and OH⁻, but 30 (30%) too low against six etch rates of silica. In our own tests, three new searches in place of the one, with an earlier and less thorough way of following them up, moved 102 barriers by 4 kJ/mol (6%) on average, 13 of them by over 10, and by at most 26. Converging and vibrating the structures again in a triple-zeta basis on every atom moved 21 smaller cases' barriers by 1.2 kJ/mol (1.4%) on average, and by at most 4. The forces leave out the grid's response. Adding it, on a finer grid, moved 34 structures' free energies by 0.3 kJ/mol on average (0.4% of a typical barrier), and by at most 3.", "separate_reactants": {"about": "The zero of every level is the cluster alone at 1 mol/L, and the etchant together with its waters at 1 mol/L, each in the continuum. That leaves out the coming together of HF and HF from a dilute bath, whose free energy is +4 kJ/mol by ωB97M-V at 1 mol/L, from three waters round each.", "cluster": {"centre": "Si6", "centre's_charge": 2.16, "centre's_neighbours": [{"atoms": "Si6–O5", "group": "O(Si), which leaves", "length_ang": 1.58, "bond_order": 0.79, "charge": -1.03, "hydrogen_bonds_accepted": 0}, {"atoms": "Si6–F7", "group": "F", "length_ang": 1.584, "bond_order": 0.66, "charge": -0.57, "hydrogen_bonds_accepted": 0, "angle_from_the_leaving_atom": 112}, {"atoms": "Si6–F8", "group": "F", "length_ang": 1.582, "bond_order": 0.67, "charge": -0.57, "hydrogen_bonds_accepted": 0, "angle_from_the_leaving_atom": 111}, {"atoms": "Si6–F9", "group": "F", "length_ang": 1.584, "bond_order": 0.66, "charge": -0.57, "hydrogen_bonds_accepted": 0, "angle_from_the_leaving_atom": 112}], "highest_filled_eV": -11.769, "lowest_empty_eV": 0.443, "imaginary_modes_counted_as_real_per_cm": ["36i"]}, "etchant_with_its_waters": {"molecules": "2 HF + 3 H₂O", "highest_filled_eV": -11.835}}, "mechanism": "associative: the centre takes a new group, and the bond breaks afterwards", "lowest_path_found": [{"point": "the reactants' complex", "molecules": "Si₂H₃O₄F₃ + 2 HF + 3 H₂O", "free_energy_at_25_C_kJ_per_mol": {"ωB97M-V": 20.6, "PBE0-D3(BJ)": 17.8, "r²SCAN-D4": 13.6, "LC-ωPBE-D3(BJ)": 22.7, "ωB97M-V in C-PCM": 23.4}, "energy_without_thermal_terms_by_ωB97M-V_kJ_per_mol": -43.8, "centre": "Si6", "centre's_charge": 2.15, "centre's_neighbours": [{"atoms": "Si6–O5", "group": "O(Si), which leaves", "length_ang": 1.576, "bond_order": 0.79, "charge": -1.02, "hydrogen_bonds_accepted": 0}, {"atoms": "Si6–F7", "group": "F", "length_ang": 1.583, "bond_order": 0.66, "charge": -0.56, "hydrogen_bonds_accepted": 0, "angle_from_the_leaving_atom": 112}, {"atoms": "Si6–F8", "group": "F", "length_ang": 1.583, "bond_order": 0.66, "charge": -0.57, "hydrogen_bonds_accepted": 0, "angle_from_the_leaving_atom": 113}, {"atoms": "Si6–F9", "group": "F", "length_ang": 1.587, "bond_order": 0.66, "charge": -0.57, "hydrogen_bonds_accepted": 0, "angle_from_the_leaving_atom": 111}], "imaginary_modes_counted_as_real_per_cm": ["10i"]}, {"point": "saddle 1", "what": "Between the two ends of its descents, Si6–F10 forms and H21 moves from O12 to F11.", "unstable_mode_per_cm": "109i", "that_mode_mostly_changes": ["Si6–F10"], "free_energy_at_25_C_kJ_per_mol": {"ωB97M-V": 39.1, "PBE0-D3(BJ)": 36.4, "r²SCAN-D4": 24.4, "LC-ωPBE-D3(BJ)": 40.6, "ωB97M-V in C-PCM": 52.7}, "energy_without_thermal_terms_by_ωB97M-V_kJ_per_mol": -35.7, "centre": "Si6", "centre's_charge": 2.1, "centre's_neighbours": [{"atoms": "Si6–O5", "group": "O(Si), which leaves", "length_ang": 1.592, "bond_order": 0.76, "charge": -1.02, "hydrogen_bonds_accepted": 0}, {"atoms": "Si6–F7", "group": "F", "length_ang": 1.59, "bond_order": 0.65, "charge": -0.57, "hydrogen_bonds_accepted": 0, "angle_from_the_leaving_atom": 117}, {"atoms": "Si6–F8", "group": "F", "length_ang": 1.616, "bond_order": 0.61, "charge": -0.6, "hydrogen_bonds_accepted": 0, "angle_from_the_leaving_atom": 104}, {"atoms": "Si6–F9", "group": "F", "length_ang": 1.591, "bond_order": 0.65, "charge": -0.57, "hydrogen_bonds_accepted": 0, "angle_from_the_leaving_atom": 118}, {"atoms": "Si6–F10", "group": "F", "length_ang": 2.329, "bond_order": 0.17, "charge": -0.6, "hydrogen_bonds_accepted": 2, "angle_from_the_leaving_atom": 82}], "other_changing_bonds": [{"atoms": "F11–H21", "length_ang": 1.279, "bond_order": 0.29}, {"atoms": "O12–H21", "length_ang": 1.099, "bond_order": 0.53}]}, {"point": "intermediate 1", "what": "an adduct", "molecules": "Si₂H₃O₄F₄⁻ + HF + H₃O⁺ + 2 H₂O", "free_energy_at_25_C_kJ_per_mol": {"ωB97M-V": -0.4, "PBE0-D3(BJ)": 0.8, "r²SCAN-D4": -6.7, "LC-ωPBE-D3(BJ)": 1.4, "ωB97M-V in C-PCM": 11.8}, "energy_without_thermal_terms_by_ωB97M-V_kJ_per_mol": -75.5, "centre": "Si6", "centre's_charge": 2.06, "centre's_neighbours": [{"atoms": "Si6–O5", "group": "O(Si), which leaves", "length_ang": 1.649, "bond_order": 0.67, "charge": -1.03, "hydrogen_bonds_accepted": 0}, {"atoms": "Si6–F7", "group": "F", "length_ang": 1.626, "bond_order": 0.61, "charge": -0.59, "hydrogen_bonds_accepted": 0, "angle_from_the_leaving_atom": 121}, {"atoms": "Si6–F8", "group": "F", "length_ang": 1.639, "bond_order": 0.59, "charge": -0.59, "hydrogen_bonds_accepted": 1, "angle_from_the_leaving_atom": 118}, {"atoms": "Si6–F9", "group": "F", "length_ang": 1.683, "bond_order": 0.53, "charge": -0.63, "hydrogen_bonds_accepted": 0, "angle_from_the_leaving_atom": 93}, {"atoms": "Si6–F11", "group": "F", "length_ang": 1.721, "bond_order": 0.48, "charge": -0.6, "hydrogen_bonds_accepted": 1, "angle_from_the_leaving_atom": 90}]}, {"point": "saddle 2", "what": "Between the two ends of its descents, Si6–F10 forms and H19 moves from F10 to O13.", "unstable_mode_per_cm": "71i", "that_mode_mostly_changes": ["Si6–F10"], "free_energy_at_25_C_kJ_per_mol": {"ωB97M-V": 31.4, "PBE0-D3(BJ)": 40.8, "r²SCAN-D4": 27.3, "LC-ωPBE-D3(BJ)": 38.2, "ωB97M-V in C-PCM": 43.6}, "energy_without_thermal_terms_by_ωB97M-V_kJ_per_mol": -48.4, "centre": "Si6", "centre's_charge": 2.02, "centre's_neighbours": [{"atoms": "Si6–O5", "group": "O(Si), which leaves", "length_ang": 1.684, "bond_order": 0.6, "charge": -1.03, "hydrogen_bonds_accepted": 0}, {"atoms": "Si6–F7", "group": "F", "length_ang": 1.646, "bond_order": 0.56, "charge": -0.62, "hydrogen_bonds_accepted": 0, "angle_from_the_leaving_atom": 100}, {"atoms": "Si6–F8", "group": "F", "length_ang": 1.663, "bond_order": 0.56, "charge": -0.62, "hydrogen_bonds_accepted": 0, "angle_from_the_leaving_atom": 162}, {"atoms": "Si6–F9", "group": "F", "length_ang": 1.669, "bond_order": 0.54, "charge": -0.63, "hydrogen_bonds_accepted": 0, "angle_from_the_leaving_atom": 91}, {"atoms": "Si6–F10", "group": "FH", "length_ang": 2.222, "bond_order": 0.19, "charge": -0.5, "hydrogen_bonds_accepted": 0, "angle_from_the_leaving_atom": 82}, {"atoms": "Si6–F11", "group": "F", "length_ang": 1.719, "bond_order": 0.48, "charge": -0.59, "hydrogen_bonds_accepted": 1, "angle_from_the_leaving_atom": 89}], "other_changing_bonds": [{"atoms": "F10–H19", "length_ang": 1.033, "bond_order": 0.53}, {"atoms": "O13–H19", "length_ang": 1.375, "bond_order": 0.28}]}, {"point": "intermediate 2", "what": "an adduct", "molecules": "Si₂H₃O₄F₅²⁻ + 2 H₃O⁺ + H₂O", "free_energy_at_25_C_kJ_per_mol": {"ωB97M-V": 1.1, "PBE0-D3(BJ)": 13.5, "r²SCAN-D4": -3.4, "LC-ωPBE-D3(BJ)": 7.5, "ωB97M-V in C-PCM": 26.3}, "energy_without_thermal_terms_by_ωB97M-V_kJ_per_mol": -83.9, "centre": "Si6", "centre's_charge": 2.0, "centre's_neighbours": [{"atoms": "Si6–O5", "group": "O(Si), which leaves", "length_ang": 1.83, "bond_order": 0.46, "charge": -0.97, "hydrogen_bonds_accepted": 1}, {"atoms": "Si6–F7", "group": "F", "length_ang": 1.685, "bond_order": 0.52, "charge": -0.65, "hydrogen_bonds_accepted": 0, "angle_from_the_leaving_atom": 91}, {"atoms": "Si6–F8", "group": "F", "length_ang": 1.683, "bond_order": 0.53, "charge": -0.64, "hydrogen_bonds_accepted": 0, "angle_from_the_leaving_atom": 177}, {"atoms": "Si6–F9", "group": "F", "length_ang": 1.696, "bond_order": 0.51, "charge": -0.64, "hydrogen_bonds_accepted": 0, "angle_from_the_leaving_atom": 88}, {"atoms": "Si6–F10", "group": "F", "length_ang": 1.754, "bond_order": 0.45, "charge": -0.59, "hydrogen_bonds_accepted": 1, "angle_from_the_leaving_atom": 88}, {"atoms": "Si6–F11", "group": "F", "length_ang": 1.707, "bond_order": 0.49, "charge": -0.63, "hydrogen_bonds_accepted": 0, "angle_from_the_leaving_atom": 89}]}, {"point": "saddle 3", "what": "Between the two ends of its descents, H21 moves from O12 to O5.", "unstable_mode_per_cm": "492i", "that_mode_mostly_changes": ["O12–H21", "O5–H21"], "free_energy_at_25_C_kJ_per_mol": {"ωB97M-V": 6.5, "PBE0-D3(BJ)": 18.9, "r²SCAN-D4": 0.7, "LC-ωPBE-D3(BJ)": 12.4, "ωB97M-V in C-PCM": 27.7}, "energy_without_thermal_terms_by_ωB97M-V_kJ_per_mol": -70.3, "centre": "Si6", "centre's_charge": 2.01, "centre's_neighbours": [{"atoms": "Si6–O5", "group": "OH(Si), which leaves", "length_ang": 1.885, "bond_order": 0.4, "charge": -0.91, "hydrogen_bonds_accepted": 0}, {"atoms": "Si6–F7", "group": "F", "length_ang": 1.7, "bond_order": 0.5, "charge": -0.63, "hydrogen_bonds_accepted": 0, "angle_from_the_leaving_atom": 87}, {"atoms": "Si6–F8", "group": "F", "length_ang": 1.678, "bond_order": 0.53, "charge": -0.64, "hydrogen_bonds_accepted": 0, "angle_from_the_leaving_atom": 90}, {"atoms": "Si6–F9", "group": "F", "length_ang": 1.753, "bond_order": 0.45, "charge": -0.58, "hydrogen_bonds_accepted": 1, "angle_from_the_leaving_atom": 87}, {"atoms": "Si6–F10", "group": "F", "length_ang": 1.673, "bond_order": 0.54, "charge": -0.64, "hydrogen_bonds_accepted": 0, "angle_from_the_leaving_atom": 177}, {"atoms": "Si6–F11", "group": "F", "length_ang": 1.676, "bond_order": 0.53, "charge": -0.64, "hydrogen_bonds_accepted": 0, "angle_from_the_leaving_atom": 87}], "other_changing_bonds": [{"atoms": "O5–H21", "length_ang": 1.179, "bond_order": 0.44}, {"atoms": "O12–H21", "length_ang": 1.245, "bond_order": 0.39}]}, {"point": "intermediate 3", "what": "an adduct", "molecules": "Si₂H₄O₄F₅⁻ + H₃O⁺ + 2 H₂O", "free_energy_at_25_C_kJ_per_mol": {"ωB97M-V": -15.6, "PBE0-D3(BJ)": -0.1, "r²SCAN-D4": -15.6, "LC-ωPBE-D3(BJ)": -6.9, "ωB97M-V in C-PCM": 7.3}, "energy_without_thermal_terms_by_ωB97M-V_kJ_per_mol": -100.1, "centre": "Si6", "centre's_charge": 2.02, "centre's_neighbours": [{"atoms": "Si6–O5", "group": "OH(Si), which leaves", "length_ang": 1.952, "bond_order": 0.35, "charge": -0.84, "hydrogen_bonds_accepted": 0}, {"atoms": "Si6–F7", "group": "F", "length_ang": 1.718, "bond_order": 0.48, "charge": -0.59, "hydrogen_bonds_accepted": 1, "angle_from_the_leaving_atom": 87}, {"atoms": "Si6–F8", "group": "F", "length_ang": 1.669, "bond_order": 0.54, "charge": -0.64, "hydrogen_bonds_accepted": 0, "angle_from_the_leaving_atom": 86}, {"atoms": "Si6–F9", "group": "F", "length_ang": 1.659, "bond_order": 0.56, "charge": -0.63, "hydrogen_bonds_accepted": 0, "angle_from_the_leaving_atom": 179}, {"atoms": "Si6–F10", "group": "F", "length_ang": 1.694, "bond_order": 0.51, "charge": -0.62, "hydrogen_bonds_accepted": 1, "angle_from_the_leaving_atom": 87}, {"atoms": "Si6–F11", "group": "F", "length_ang": 1.691, "bond_order": 0.5, "charge": -0.62, "hydrogen_bonds_accepted": 0, "angle_from_the_leaving_atom": 84}]}, {"point": "saddle 4", "what": "Between the two ends of its descents, Si6–O5 breaks.", "unstable_mode_per_cm": "37i", "that_mode_mostly_changes": ["O5–Si6"], "free_energy_at_25_C_kJ_per_mol": {"ωB97M-V": -3.0, "PBE0-D3(BJ)": 7.3, "r²SCAN-D4": -4.9, "LC-ωPBE-D3(BJ)": 7.7, "ωB97M-V in C-PCM": 15.8}, "energy_without_thermal_terms_by_ωB97M-V_kJ_per_mol": -81.7, "centre": "Si6", "centre's_charge": 2.09, "centre's_neighbours": [{"atoms": "Si6–O5", "group": "OH(Si), which leaves", "length_ang": 3.203, "bond_order": 0, "charge": -0.92, "hydrogen_bonds_accepted": 0}, {"atoms": "Si6–F7", "group": "F", "length_ang": 1.631, "bond_order": 0.6, "charge": -0.6, "hydrogen_bonds_accepted": 0, "angle_from_the_leaving_atom": 70}, {"atoms": "Si6–F8", "group": "F", "length_ang": 1.686, "bond_order": 0.53, "charge": -0.61, "hydrogen_bonds_accepted": 1, "angle_from_the_leaving_atom": 83}, {"atoms": "Si6–F9", "group": "F", "length_ang": 1.614, "bond_order": 0.61, "charge": -0.59, "hydrogen_bonds_accepted": 0, "angle_from_the_leaving_atom": 178}, {"atoms": "Si6–F10", "group": "F", "length_ang": 1.647, "bond_order": 0.57, "charge": -0.58, "hydrogen_bonds_accepted": 1, "angle_from_the_leaving_atom": 69}, {"atoms": "Si6–F11", "group": "F", "length_ang": 1.684, "bond_order": 0.53, "charge": -0.61, "hydrogen_bonds_accepted": 1, "angle_from_the_leaving_atom": 87}]}, {"point": "the products' complex", "molecules": "SiF₅⁻ + SiH₄O₄ + H₃O⁺ + 2 H₂O", "free_energy_at_25_C_kJ_per_mol": {"ωB97M-V": -15.7, "PBE0-D3(BJ)": -9.6, "r²SCAN-D4": -18.4, "LC-ωPBE-D3(BJ)": -7.0, "ωB97M-V in C-PCM": 3.4}, "energy_without_thermal_terms_by_ωB97M-V_kJ_per_mol": -91.1, "centre": "Si6", "centre's_charge": 2.1, "centre's_neighbours": [{"atoms": "Si6–O5", "group": "OH(Si), which leaves", "length_ang": 4.841, "bond_order": 0, "charge": -0.93, "hydrogen_bonds_accepted": 0}, {"atoms": "Si6–F7", "group": "F", "length_ang": 1.688, "bond_order": 0.53, "charge": -0.61, "hydrogen_bonds_accepted": 1}, {"atoms": "Si6–F8", "group": "F", "length_ang": 1.634, "bond_order": 0.59, "charge": -0.58, "hydrogen_bonds_accepted": 1}, {"atoms": "Si6–F9", "group": "F", "length_ang": 1.618, "bond_order": 0.62, "charge": -0.59, "hydrogen_bonds_accepted": 0}, {"atoms": "Si6–F10", "group": "F", "length_ang": 1.69, "bond_order": 0.52, "charge": -0.6, "hydrogen_bonds_accepted": 1}, {"atoms": "Si6–F11", "group": "F", "length_ang": 1.622, "bond_order": 0.61, "charge": -0.59, "hydrogen_bonds_accepted": 0}], "imaginary_modes_counted_as_real_per_cm": ["11i"]}], "barrier": {"at_25_C_kJ_per_mol": {"ωB97M-V": 39.1, "PBE0-D3(BJ)": 40.8, "r²SCAN-D4": 34.0, "LC-ωPBE-D3(BJ)": 40.6, "ωB97M-V in C-PCM": 52.7}, "range_over_the_methods_kJ_per_mol": 18.7, "that_range_as_percent_of_ωB97M-V's_barrier": 48, "by_ωB97M-V_it_runs": "from the separate reactants to saddle 1", "its_parts_by_ωB97M-V_kJ_per_mol": {"energy_in_a_vacuum": -18.7, "the_continuum": -17.1, "zero_point_energy": 12.9, "thermal_enthalpy": -5.1, "minus_T_times_entropy": 67.1}, "the_same_rise_by_the_structures'_B3LYP-D4_kJ_per_mol": 22.6}, "rates": [{"celsius": 25, "barrier_by_ωB97M-V_kJ_per_mol": 39.1, "log10_of_the_rate_per_second_with_1_mol_per_L_of_etchant_with_its_parts_together": {"ωB97M-V": 5.9, "PBE0-D3(BJ)": 5.6, "r²SCAN-D4": 6.8, "LC-ωPBE-D3(BJ)": 5.7, "ωB97M-V in C-PCM": 3.6}}, {"celsius": 80, "barrier_by_ωB97M-V_kJ_per_mol": 51.6, "log10_of_the_rate_per_second_with_1_mol_per_L_of_etchant_with_its_parts_together": {"ωB97M-V": 5.2, "PBE0-D3(BJ)": 5.0, "r²SCAN-D4": 7.0, "LC-ωPBE-D3(BJ)": 5.0, "ωB97M-V in C-PCM": 3.2}}], "another_path": {"mechanism": "associative: the centre takes a new group, and the bond breaks afterwards", "points": ["the reactants' complex", "saddle 1", "intermediate 1", {"point": "saddle 5", "what": "Between the two ends of its descents, Si6–O14 forms.", "unstable_mode_per_cm": "76i", "that_mode_mostly_changes": ["Si6–O14"], "free_energy_at_25_C_kJ_per_mol": {"ωB97M-V": 24.7, "PBE0-D3(BJ)": 33.7, "r²SCAN-D4": 22.1, "LC-ωPBE-D3(BJ)": 32.1, "ωB97M-V in C-PCM": 34.0}, "energy_without_thermal_terms_by_ωB97M-V_kJ_per_mol": -50.6, "centre": "Si6", "centre's_charge": 2.03, "centre's_neighbours": [{"atoms": "Si6–O5", "group": "O(Si), which leaves", "length_ang": 1.684, "bond_order": 0.63, "charge": -1.03, "hydrogen_bonds_accepted": 0}, {"atoms": "Si6–F7", "group": "F", "length_ang": 1.629, "bond_order": 0.59, "charge": -0.61, "hydrogen_bonds_accepted": 0, "angle_from_the_leaving_atom": 105}, {"atoms": "Si6–F8", "group": "F", "length_ang": 1.679, "bond_order": 0.54, "charge": -0.62, "hydrogen_bonds_accepted": 0, "angle_from_the_leaving_atom": 91}, {"atoms": "Si6–F9", "group": "F", "length_ang": 1.649, "bond_order": 0.58, "charge": -0.61, "hydrogen_bonds_accepted": 0, "angle_from_the_leaving_atom": 151}, {"atoms": "Si6–F10", "group": "F", "length_ang": 1.709, "bond_order": 0.49, "charge": -0.59, "hydrogen_bonds_accepted": 1, "angle_from_the_leaving_atom": 88}, {"atoms": "Si6–O14", "group": "OH₂", "length_ang": 2.734, "bond_order": 0.09, "charge": -0.72, "hydrogen_bonds_accepted": 1, "angle_from_the_leaving_atom": 76}]}, {"point": "intermediate 4", "what": "an adduct", "molecules": "Si₂H₅O₅F₄⁻ + HF + H₃O⁺ + H₂O", "free_energy_at_25_C_kJ_per_mol": {"ωB97M-V": 21.2, "PBE0-D3(BJ)": 33.1, "r²SCAN-D4": 21.0, "LC-ωPBE-D3(BJ)": 27.2, "ωB97M-V in C-PCM": 36.3}, "energy_without_thermal_terms_by_ωB97M-V_kJ_per_mol": -65.0, "centre": "Si6", "centre's_charge": 1.99, "centre's_neighbours": [{"atoms": "Si6–O5", "group": "O(Si), which leaves", "length_ang": 1.714, "bond_order": 0.56, "charge": -1.03, "hydrogen_bonds_accepted": 0}, {"atoms": "Si6–F7", "group": "F", "length_ang": 1.671, "bond_order": 0.54, "charge": -0.64, "hydrogen_bonds_accepted": 0, "angle_from_the_leaving_atom": 95}, {"atoms": "Si6–F8", "group": "F", "length_ang": 1.681, "bond_order": 0.52, "charge": -0.64, "hydrogen_bonds_accepted": 0, "angle_from_the_leaving_atom": 93}, {"atoms": "Si6–F9", "group": "F", "length_ang": 1.685, "bond_order": 0.53, "charge": -0.64, "hydrogen_bonds_accepted": 0, "angle_from_the_leaving_atom": 170}, {"atoms": "Si6–F10", "group": "F", "length_ang": 1.747, "bond_order": 0.45, "charge": -0.59, "hydrogen_bonds_accepted": 1, "angle_from_the_leaving_atom": 88}, {"atoms": "Si6–O14", "group": "OH₂", "length_ang": 1.949, "bond_order": 0.36, "charge": -0.69, "hydrogen_bonds_accepted": 0, "angle_from_the_leaving_atom": 87}]}, {"point": "saddle 6", "what": "Between the two ends of its descents, H19 moves from F10 to O5 and H24 moves from O14 to F10.", "unstable_mode_per_cm": "229i", "that_mode_mostly_changes": ["F10–H19", "O5–H19", "F10–H24"], "free_energy_at_25_C_kJ_per_mol": {"ωB97M-V": 14.5, "PBE0-D3(BJ)": 25.4, "r²SCAN-D4": 8.4, "LC-ωPBE-D3(BJ)": 18.3, "ωB97M-V in C-PCM": 34.1}, "energy_without_thermal_terms_by_ωB97M-V_kJ_per_mol": -65.2, "note": "By ωB97M-V, with the thermal terms, it lies under a neighbouring minimum, and so is no barrier from that side.", "centre": "Si6", "centre's_charge": 2.0, "centre's_neighbours": [{"atoms": "Si6–O5", "group": "OH(Si), which leaves", "length_ang": 1.856, "bond_order": 0.43, "charge": -0.91, "hydrogen_bonds_accepted": 0}, {"atoms": "Si6–F7", "group": "F", "length_ang": 1.669, "bond_order": 0.55, "charge": -0.63, "hydrogen_bonds_accepted": 0, "angle_from_the_leaving_atom": 176}, {"atoms": "Si6–F8", "group": "F", "length_ang": 1.675, "bond_order": 0.52, "charge": -0.63, "hydrogen_bonds_accepted": 0, "angle_from_the_leaving_atom": 88}, {"atoms": "Si6–F9", "group": "F", "length_ang": 1.681, "bond_order": 0.53, "charge": -0.61, "hydrogen_bonds_accepted": 1, "angle_from_the_leaving_atom": 90}, {"atoms": "Si6–F11", "group": "F", "length_ang": 1.667, "bond_order": 0.53, "charge": -0.64, "hydrogen_bonds_accepted": 0, "angle_from_the_leaving_atom": 88}, {"atoms": "Si6–O13", "group": "OH₂", "length_ang": 1.9, "bond_order": 0.39, "charge": -0.68, "hydrogen_bonds_accepted": 0, "angle_from_the_leaving_atom": 87}], "other_changing_bonds": [{"atoms": "O5–H19", "length_ang": 1.184, "bond_order": 0.43}, {"atoms": "F10–H19", "length_ang": 1.167, "bond_order": 0.38}, {"atoms": "F10–H24", "length_ang": 1.412, "bond_order": 0.21}, {"atoms": "O14–H24", "length_ang": 1.043, "bond_order": 0.61}]}, {"point": "intermediate 5", "what": "an adduct", "molecules": "Si₂H₆O₅F₄ + HF + 2 H₂O", "free_energy_at_25_C_kJ_per_mol": {"ωB97M-V": 7.6, "PBE0-D3(BJ)": 19.7, "r²SCAN-D4": 4.5, "LC-ωPBE-D3(BJ)": 12.8, "ωB97M-V in C-PCM": 19.2}, "energy_without_thermal_terms_by_ωB97M-V_kJ_per_mol": -71.2, "centre": "Si6", "centre's_charge": 2.01, "centre's_neighbours": [{"atoms": "Si6–O5", "group": "OH(Si), which leaves", "length_ang": 1.944, "bond_order": 0.35, "charge": -0.85, "hydrogen_bonds_accepted": 0}, {"atoms": "Si6–F7", "group": "F", "length_ang": 1.655, "bond_order": 0.56, "charge": -0.62, "hydrogen_bonds_accepted": 0, "angle_from_the_leaving_atom": 177}, {"atoms": "Si6–F8", "group": "F", "length_ang": 1.665, "bond_order": 0.53, "charge": -0.62, "hydrogen_bonds_accepted": 0, "angle_from_the_leaving_atom": 86}, {"atoms": "Si6–F9", "group": "F", "length_ang": 1.674, "bond_order": 0.53, "charge": -0.61, "hydrogen_bonds_accepted": 1, "angle_from_the_leaving_atom": 88}, {"atoms": "Si6–F11", "group": "F", "length_ang": 1.66, "bond_order": 0.54, "charge": -0.63, "hydrogen_bonds_accepted": 0, "angle_from_the_leaving_atom": 86}, {"atoms": "Si6–O13", "group": "OH₂", "length_ang": 1.868, "bond_order": 0.42, "charge": -0.69, "hydrogen_bonds_accepted": 0, "angle_from_the_leaving_atom": 86}]}, {"point": "saddle 7", "what": "Between the two ends of its descents, Si6–O5 breaks and H22 moves from O13 to O12.", "unstable_mode_per_cm": "56i", "that_mode_mostly_changes": ["O5–Si6"], "free_energy_at_25_C_kJ_per_mol": {"ωB97M-V": 25.7, "PBE0-D3(BJ)": 33.6, "r²SCAN-D4": 23.4, "LC-ωPBE-D3(BJ)": 32.1, "ωB97M-V in C-PCM": 38.4}, "energy_without_thermal_terms_by_ωB97M-V_kJ_per_mol": -49.4, "centre": "Si6", "centre's_charge": 2.07, "centre's_neighbours": [{"atoms": "Si6–O5", "group": "OH(Si), which leaves", "length_ang": 3.12, "bond_order": 0.04, "charge": -0.91, "hydrogen_bonds_accepted": 0}, {"atoms": "Si6–F7", "group": "F", "length_ang": 1.617, "bond_order": 0.61, "charge": -0.6, "hydrogen_bonds_accepted": 0, "angle_from_the_leaving_atom": 176}, {"atoms": "Si6–F8", "group": "F", "length_ang": 1.677, "bond_order": 0.53, "charge": -0.61, "hydrogen_bonds_accepted": 1, "angle_from_the_leaving_atom": 80}, {"atoms": "Si6–F9", "group": "F", "length_ang": 1.634, "bond_order": 0.6, "charge": -0.6, "hydrogen_bonds_accepted": 0, "angle_from_the_leaving_atom": 71}, {"atoms": "Si6–F11", "group": "F", "length_ang": 1.659, "bond_order": 0.56, "charge": -0.62, "hydrogen_bonds_accepted": 0, "angle_from_the_leaving_atom": 87}, {"atoms": "Si6–O13", "group": "OH₂", "length_ang": 1.734, "bond_order": 0.55, "charge": -0.72, "hydrogen_bonds_accepted": 0, "angle_from_the_leaving_atom": 72}], "other_changing_bonds": [{"atoms": "O12–H22", "length_ang": 1.403, "bond_order": 0.26}, {"atoms": "O13–H22", "length_ang": 1.071, "bond_order": 0.56}]}, "the products' complex"], "barrier_at_25_C_kJ_per_mol": {"ωB97M-V": 39.1, "PBE0-D3(BJ)": 36.4, "r²SCAN-D4": 30.1, "LC-ωPBE-D3(BJ)": 40.6, "ωB97M-V in C-PCM": 52.7}}, "net_reaction": {"about": "That bond's reaction with the neutral reagent, between separate molecules in the continuum with no explicit water, each at 1 mol/L but for water, which is pure. Against eight measured equilibria, ωB97M-V's net reactions are 28 kJ/mol (109%) too favourable for the four in which HF replaces a borate's OH, and 6 (47%) off on average for the rest. Against the NBS tables (Wagman et al., J. Phys. Chem. Ref. Data 11, Suppl. 2, 1982), ωB97M-V in SMD hydrates a lone HF 14 kJ/mol (43%) too weakly, and a water 4 kJ/mol (16%) too strongly, which by itself makes the side with HF too high.", "smiles": "F + O[Si](O)(O)O[Si](F)(F)F >> F[Si](F)(F)F + O[Si](O)(O)O", "free_energy_at_25_C_kJ_per_mol": {"ωB97M-V": -12.5, "PBE0-D3(BJ)": -11.0, "r²SCAN-D4": -15.7, "LC-ωPBE-D3(BJ)": -8.5, "CCSD(T)": -12.9, "ωB97M-V in C-PCM": -8.7}, "energy_without_thermal_terms_by_ωB97M-V_kJ_per_mol": -4.9}, "other_saddles_or_held_points": {"about": "These are the structures' own B3LYP-D4 energies, with no thermal terms, above the reactants' complex. None is on the paths above.", "list": [{"between": ["intermediate 3", "intermediate 1"], "is_a_saddle": true, "energy_kJ_per_mol": 18.0, "changing_bonds_ang": ["O–H 1.47", "Si–F 2.18", "F–H 1.04", "O–H 1.05", "O–H 1.36"]}]}, "starts_in_the_search": 9348, "series": ["Si–OSi(OH)₃, with OH or F on the centre, in which what changes is the number of F groups on the centre", "SiF–OSi(OH)₃, with F or OSi(OH)₃ on the centre, in which what changes is the number of OSi(OH)₃ groups on the centre", "SiF₃ bound to another Si through O, in which what changes is the group that leaves", "SiF₃ bound to a glass's dopant through O, in which what changes is the group that leaves", "MF₃–OM(OH)₃, in which what changes is the element M", "MF₃–OSi(OH)₃, in which what changes is the element M", "SiF₃–OSi(OH)₃ with each etchant"], "structures_ang": {"the separate cluster": ["O -0.281 1.280 1.276", "Si -0.908 -0.029 0.536", "O -2.305 0.234 -0.246", "O -1.263 -1.268 1.523", "O 0.275 -0.456 -0.522", "Si 1.671 -0.263 -1.237", "F 1.926 1.240 -1.670", "F 1.758 -1.148 -2.545", "F 2.882 -0.685 -0.307", "H -0.795 1.749 1.951", "H -2.367 0.950 -0.896", "H -0.592 -1.604 2.136"], "the reactants' complex": ["O -3.411 0.402 0.354", "Si -1.818 0.217 0.087", "O -1.048 0.252 1.522", "O -1.550 -1.127 -0.774", "O -1.231 1.530 -0.714", "Si -0.653 2.383 -1.907", "F 0.375 3.477 -1.405", "F 0.058 1.508 -3.017", "F -1.809 3.176 -2.651", "F 2.070 0.983 -0.758", "F -0.379 -2.053 2.603", "O 1.364 1.530 1.477", "O 1.084 -1.502 -1.175", "O 1.363 -2.816 1.153", "H -4.031 0.393 -0.391", "H -0.868 -0.603 1.988", "H -0.606 -1.332 -1.008", "H 0.391 -2.384 1.979", "H 1.412 -1.914 -1.989", "H 1.796 1.213 0.208", "H 1.949 1.145 2.148", "H 1.508 -0.614 -1.123", "H 0.486 1.087 1.594", "H 1.313 -2.343 0.277", "H 2.237 -2.608 1.521"], "saddle 1": ["O -1.191 -1.175 -3.149", "Si -0.774 -0.466 -1.746", "O -2.028 -0.432 -0.671", "O -0.231 0.991 -2.165", "O 0.356 -1.313 -0.931", "Si 1.023 -2.482 -0.080", "F 2.567 -2.321 0.264", "F 1.112 -3.710 -1.127", "F 0.151 -3.176 1.056", "F 0.996 -0.855 1.587", "F 0.806 2.478 -0.327", "O 2.341 1.065 0.814", "O -0.895 2.599 1.682", "O -1.269 0.102 1.829", "H -1.602 -2.053 -3.140", "H -2.862 -0.008 -0.931", "H 0.161 1.593 -1.470", "H 3.024 0.744 0.200", "H -1.151 1.140 1.810", "H 1.806 0.245 1.145", "H 1.656 1.725 0.263", "H -0.296 2.664 0.893", "H -1.701 3.085 1.447", "H -1.677 -0.132 0.945", "H -0.320 -0.308 1.801"], "intermediate 1": ["O 1.959 0.540 1.344", "Si 0.362 0.834 1.553", "O -0.167 2.128 0.685", "O 0.139 1.055 3.152", "O -0.375 -0.451 0.912", "Si -1.881 -1.082 0.679", "F -2.417 -2.336 1.565", "F -2.797 -0.485 -0.542", "F -2.606 -0.005 1.748", "F 0.264 0.578 -3.044", "F -1.233 -2.220 -0.438", "O 0.817 -1.666 -1.939", "O -1.322 1.773 -1.745", "O 2.806 -1.335 -0.455", "H 2.628 1.103 1.761", "H 0.085 3.029 0.943", "H -0.738 1.311 3.476", "H 1.653 -1.536 -1.306", "H -0.452 1.117 -2.458", "H 0.612 -0.785 -2.383", "H 0.032 -1.898 -1.368", "H -2.055 1.168 -1.530", "H -0.901 1.992 -0.873", "H 3.026 -2.152 0.022", "H 2.561 -0.677 0.240"], "saddle 2": ["O 2.036 0.359 -0.876", "Si 1.604 0.265 0.713", "O 1.004 1.702 1.266", "O 2.889 -0.077 1.659", "O 0.382 -0.738 0.748", "Si -0.616 -2.004 1.233", "F -0.317 -2.001 2.852", "F -1.764 -3.207 1.225", "F 0.540 -3.133 0.812", "F -1.129 -2.035 -0.928", "F -1.921 -0.889 1.315", "O -1.850 1.788 -1.607", "O -0.157 -0.308 -2.296", "O -1.603 1.641 0.885", "H 2.747 0.951 -1.165", "H 1.555 2.497 1.325", "H 3.472 -0.814 1.422", "H -1.764 0.673 1.092", "H -0.693 -1.306 -1.516", "H -1.716 1.743 -0.159", "H -1.248 1.095 -1.968", "H 0.733 -0.053 -1.934", "H -0.024 -0.582 -3.218", "H -1.530 2.630 -1.968", "H -0.631 1.804 1.087"], "intermediate 2": ["O 2.461 0.663 1.479", "Si 0.844 0.875 1.489", "O 0.552 2.106 0.423", "O 0.382 1.242 3.010", "O 0.055 -0.401 0.863", "Si -1.632 -1.041 1.165", "F -1.139 -1.694 2.638", "F -3.205 -1.605 1.367", "F -1.182 -2.451 0.335", "F -2.114 -0.341 -0.370", "F -2.021 0.440 1.918", "O 0.877 -0.104 -3.034", "O -0.792 1.374 -1.656", "O 1.092 -1.701 -0.956", "H 2.861 0.030 2.096", "H 0.907 2.997 0.568", "H -0.577 1.151 3.156", "H 0.677 -1.106 -0.149", "H -1.372 0.681 -1.193", "H 0.510 -0.490 -3.848", "H 1.709 0.325 -3.296", "H -0.239 1.784 -0.908", "H -0.152 0.864 -2.251", "H 1.036 -1.152 -1.802", "H 0.464 -2.444 -1.045"], "saddle 3": ["O -0.961 -0.633 -2.219", "Si -0.704 0.592 -1.169", "O -1.861 1.705 -1.394", "O 0.825 1.134 -1.479", "O -0.615 0.042 0.376", "Si -0.984 0.967 1.976", "F -0.799 2.397 1.077", "F -2.622 0.922 1.611", "F 0.746 0.984 2.259", "F -1.228 1.807 3.402", "F -1.051 -0.528 2.730", "O 0.393 -2.130 0.745", "O 0.576 -2.972 -1.743", "O 2.467 1.287 0.476", "H -1.865 -0.951 -2.370", "H -1.931 2.379 -0.695", "H 1.070 1.481 -2.352", "H 3.101 0.545 0.471", "H 1.467 -2.928 -2.125", "H -0.211 -2.699 1.249", "H -0.144 -1.022 0.564", "H 0.099 -2.199 -2.113", "H 0.517 -2.560 -0.158", "H 1.895 1.228 -0.375", "H 1.820 1.153 1.256"], "intermediate 3": ["O 2.237 0.644 -1.376", "Si 1.444 1.069 -0.028", "O 2.042 0.026 1.080", "O 1.631 2.631 0.368", "O -0.197 0.823 -0.253", "Si -1.576 1.310 1.040", "F -1.863 -0.372 1.238", "F -2.626 1.328 -0.256", "F -2.726 1.706 2.168", "F -1.135 2.921 0.754", "F -0.324 1.196 2.171", "O -0.878 -0.714 -2.276", "O -0.933 -2.322 -0.178", "O 1.471 -2.644 0.471", "H 2.141 1.170 -2.184", "H 1.679 0.117 1.977", "H 0.805 3.104 0.592", "H 1.787 -1.754 0.751", "H 0.069 -2.485 0.108", "H -0.200 -0.812 -2.965", "H -1.712 -0.531 -2.741", "H -1.305 -1.623 0.435", "H -0.918 -1.876 -1.076", "H -0.494 0.308 -1.066", "H 1.580 -3.220 1.245"], "saddle 4": ["O 2.134 -0.389 0.164", "Si 1.873 1.228 -0.058", "O 1.626 2.061 1.321", "O 3.258 1.788 -0.722", "O 0.556 1.374 -0.990", "Si -2.017 1.194 0.909", "F -2.180 2.418 -0.157", "F -1.098 2.215 1.887", "F -3.277 1.131 1.915", "F -0.935 0.006 1.266", "F -2.686 0.153 -0.233", "O -0.860 -0.657 -2.183", "O -0.992 -2.791 1.130", "O 0.595 -2.276 -0.794", "H 2.979 -0.691 0.531", "H 0.710 2.136 1.652", "H 3.413 2.745 -0.746", "H 0.002 -1.738 -1.422", "H -0.598 -3.252 1.888", "H -1.098 -0.790 -3.114", "H -1.690 -0.478 -1.697", "H -1.138 -1.873 1.429", "H -0.014 -2.564 -0.008", "H 0.194 0.653 -1.552", "H 1.245 -1.602 -0.416"], "the products' complex": ["O 2.063 -0.029 0.308", "Si 2.109 1.495 -0.350", "O 1.369 2.573 0.617", "O 3.628 2.081 -0.451", "O 1.485 1.345 -1.841", "Si -2.005 0.685 1.448", "F -2.697 -0.829 1.723", "F -2.433 0.582 -0.125", "F -3.039 1.373 2.485", "F -1.285 2.182 1.137", "F -0.579 0.122 1.978", "O -0.743 -0.230 -2.193", "O -1.048 -2.947 1.062", "O 0.502 -1.907 -0.662", "H 2.218 -0.124 1.261", "H 0.420 2.455 0.827", "H 4.274 1.615 -1.002", "H -0.048 -1.352 -1.310", "H -1.544 -3.694 0.691", "H -1.073 -0.461 -3.076", "H -1.504 0.112 -1.689", "H -1.723 -2.290 1.333", "H -0.135 -2.324 0.044", "H 0.669 0.816 -2.003", "H 1.120 -1.248 -0.214"], "saddle 5": ["O -2.558 -0.235 0.477", "Si -1.220 -1.151 0.824", "O -0.758 -2.058 -0.460", "O -1.674 -2.069 2.092", "O -0.061 -0.070 1.072", "Si 1.559 -0.039 1.527", "F 1.559 0.411 3.094", "F 1.536 -1.695 1.802", "F 3.165 -0.157 1.171", "F 1.636 1.556 0.917", "F -2.515 2.137 -0.137", "O 0.569 1.063 -2.653", "O 0.005 2.601 -0.806", "O 1.627 -0.833 -1.087", "H -3.437 -0.644 0.424", "H -1.237 -2.864 -0.706", "H -1.081 -2.769 2.405", "H 0.567 2.250 -0.060", "H -2.561 1.175 0.118", "H 1.210 1.448 -3.272", "H 1.049 0.333 -2.169", "H 0.228 1.966 -1.650", "H -0.946 2.463 -0.553", "H 0.907 -1.498 -1.051", "H 2.431 -1.322 -1.318"], "intermediate 4": ["O -1.534 -2.821 -0.010", "Si -1.228 -1.228 -0.167", "O -2.535 -0.367 0.426", "O -1.054 -0.942 -1.777", "O 0.028 -0.611 0.565", "Si 1.557 -0.783 1.319", "F 0.948 -1.150 2.831", "F 1.694 -2.393 0.856", "F 3.157 -0.785 1.850", "F 1.516 0.928 1.673", "F -2.361 2.031 0.857", "O 0.657 1.174 -1.930", "O 0.146 2.483 0.209", "O 2.336 -0.296 -0.401", "H -1.719 -3.193 0.865", "H -3.435 -0.649 0.196", "H -1.732 -1.233 -2.406", "H 0.670 1.902 0.851", "H -2.472 1.047 0.695", "H -0.024 0.485 -2.119", "H 0.889 1.598 -2.771", "H 0.288 2.051 -0.712", "H -0.818 2.382 0.446", "H 3.226 0.088 -0.341", "H 1.800 0.282 -1.007"], "saddle 6": ["O -2.085 -0.584 0.250", "Si -1.219 0.169 1.423", "O -1.023 -0.941 2.601", "O -1.938 1.505 2.012", "O 0.229 0.573 0.746", "Si 0.634 2.076 -0.265", "F 1.036 3.360 -1.252", "F -0.921 1.999 -0.881", "F 0.159 3.063 1.011", "F 1.899 -1.066 0.951", "F 2.206 1.925 0.272", "O -0.532 -1.199 -1.887", "O 1.098 0.890 -1.675", "O 1.241 -2.658 -0.794", "H -2.868 -1.108 0.480", "H -0.700 -0.657 3.470", "H -1.494 2.348 1.802", "H 0.865 -3.463 -0.394", "H 1.096 -0.224 0.864", "H -1.244 -1.034 -1.218", "H -0.962 -1.446 -2.722", "H 0.478 0.119 -1.836", "H 2.002 0.535 -1.644", "H 1.558 -2.026 -0.026", "H 0.484 -2.157 -1.287"], "intermediate 5": ["O -2.100 -0.591 0.279", "Si -1.254 0.154 1.460", "O -1.048 -0.940 2.641", "O -1.927 1.521 2.012", "O 0.217 0.555 0.776", "Si 0.647 2.104 -0.318", "F 1.038 3.371 -1.307", "F -0.917 1.984 -0.877", "F 0.174 3.062 0.971", "F 1.962 -1.245 0.921", "F 2.198 1.920 0.246", "O -0.549 -1.132 -1.926", "O 1.079 0.879 -1.660", "O 1.290 -2.706 -0.802", "H -2.865 -1.147 0.497", "H -0.730 -0.659 3.513", "H -1.468 2.355 1.796", "H 0.895 -3.517 -0.439", "H 0.964 -0.132 0.862", "H -1.255 -0.995 -1.251", "H -0.990 -1.291 -2.775", "H 0.436 0.111 -1.829", "H 1.981 0.516 -1.639", "H 1.661 -1.952 0.133", "H 0.560 -2.227 -1.287"], "saddle 7": ["O -2.048 1.774 1.366", "Si -1.524 0.294 1.798", "O -2.169 -0.924 0.885", "O -2.006 0.170 3.353", "O 0.081 0.212 1.552", "Si 1.014 1.917 -0.889", "F 1.389 2.835 -2.166", "F -0.647 2.100 -1.032", "F 0.977 2.871 0.438", "F 1.414 -2.135 1.129", "F 2.565 1.459 -0.518", "O -1.372 -0.917 -1.727", "O 0.763 0.293 -1.441", "O 2.490 -1.688 -1.060", "H -1.715 2.104 0.512", "H -3.102 -1.160 1.011", "H -1.872 -0.667 3.824", "H 3.436 -1.470 -0.999", "H 0.521 -0.654 1.423", "H -1.761 -0.977 -0.818", "H -2.024 -0.439 -2.264", "H -0.187 -0.180 -1.589", "H 1.481 -0.396 -1.352", "H 1.873 -2.003 0.265", "H 2.421 -2.415 -1.703"]}, "run_times": ["search by a learned potential (OrbMol-v2) plus a model of solvation (25 atoms): 593 s on 32 vCPUs (Intel Xeon).", "convergence of saddles, with the descents to their ends, by B3LYP-D4 in C-PCM water, in PySCF, 8 runs (25 atoms): 353 to 867 s each on 8 vCPUs (AMD EPYC, Intel Xeon).", "relaxation of the lowest candidates by B3LYP-D4 in C-PCM water, in PySCF, 8 runs (25 atoms): 54 to 694 s each on 8 vCPUs (AMD EPYC, Intel Xeon).", "vibrations by B3LYP-D4 in C-PCM water, in PySCF, 15 runs (12 to 25 atoms): 113 to 1,221 s each on 16 vCPUs (AMD EPYC, Intel Xeon).", "search by a learned potential (OrbMol-v2) plus a model of solvation, 2 runs (12 to 13 atoms): 83 to 159 s each on 16 vCPUs (AMD EPYC, Intel Xeon).", "relaxation of the lowest candidates by B3LYP-D4 in C-PCM water, in PySCF, 5 runs (2 to 13 atoms): 12 to 435 s each on 4 vCPUs (AMD EPYC, Intel Xeon).", "vibrations by B3LYP-D4 in C-PCM water, in PySCF, 4 runs (2 to 13 atoms): 7 to 175 s each on 4 vCPUs (AMD EPYC).", "search by a learned potential (OrbMol-v2) plus a model of solvation, 3 runs (2 to 9 atoms): 11 to 208 s each on 4 vCPUs (AMD EPYC, Intel Xeon).", "def2-TZVPD single points in PySCF, in four functionals in SMD water, and in ωB97M-V also in C-PCM and a vacuum, 14 runs (25 atoms): 539 to 743 s each on 8 vCPUs (AMD EPYC, Intel Xeon).", "def2-TZVPD single points in PySCF, in four functionals in SMD water, and in ωB97M-V also in C-PCM and a vacuum, 5 runs (2 to 13 atoms): 11 to 238 s each on 4 vCPUs (AMD EPYC, Intel Xeon)."]}